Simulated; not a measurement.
{"molecule": "MgCl(NMe2)", "what": "The cross section and rate for the ionisation of chloro(dimethylamido)magnesium by electrons, with its polarisability, in the gas", "formula": "C2H6ClMgN", "ligands": {"NMe2": "dimethylamido"}, "about": "Each species is calculated as one molecule in vacuum, in its lowest form found. Molecules are chosen to fill series, and some have never been made.", "series": ["The ions of MCl(NMe2), in the gas", "The ions of Mg(NMe2)X, in the gas", "The ions of MgClX, in the gas", "The ions of MgCl₂₋ₙ(NMe2)ₙ, in the gas"], "method": {"structure": "The lowest form found of the neutral, a singlet, from starts that the learned potential OrbMol-v2 proposed. It was relaxed in ωB97X-D3(BJ), in PySCF.", "cross_section": "The binary-encounter-Bethe (BEB) model of Kim and Rudd (Phys. Rev. A 50, 3954), a formula with no fitted constant, on the binding and kinetic energies of Hartree–Fock orbitals from PySCF 2.15.1. Those are in def2-TZVP. The level with the largest share (100%) of the orbital that ωB97X-D3(BJ)'s ion lacks is moved to ωB97M-V's vertical ionisation energy, as is any that lies above that, and the others keep Hartree–Fock's energies, which are often too deep. The rates depend strongly on those levels, so they're rougher than the peak. It's the total over all the ions that a collision gives, but leaves out excitation followed by autoionisation. Orbitals of like energies are listed together. Atoms beyond Ne have that basis uncontracted, and SBKJC core potentials, after Huo and Kim (Chem. Phys. Lett. 319, 576). Ionisation from those cores is left out.", "on_G₀W₀'s_levels": "The same sum, on ωB97X-D3(BJ)'s orbitals in that basis, with their binding energies from PySCF's G₀W₀ (density-fitted, by analytic continuation), and with no level moved. Each estimates a band of the photoelectron spectrum, without spin–orbit coupling, though beyond about 20 eV a real band often breaks up into satellites. Levels that DFT puts deeper than 40 eV only keep DFT's energies, and are marked so. A level's make-up is Löwdin's, in the free atoms' orbitals.", "dipole_and_polarisability": "ωB97M-V without its VV10 term, in PySCF, with all electrons in x2c-TZVPPall and diffuse functions. The polarisability is the electronic part alone, from the dipole in small static fields."}, "checks_against_measurements": ["On 13 measured peak cross sections of main-group molecules (etchants, CO2 and halides of Si, Ga, Ge and Sn), BEB on Hartree–Fock's levels is off by a mean of 1.54 Å² (20.6%), and it misses the limits that were set beforehand (20% in values, 50% in their differences, and 85% of those with the right sign). Its mean signed error is -9.8%, and its largest is 3.71 Å². Its differences between related molecules are 38% off, and 10 of the 11 that are clearly not zero have the right sign. On those 13, BEB on G₀W₀'s levels is off by 22.7%, and misses the limits too. On 7 more (alcohols, oxides of nitrogen and C2H2), which are too few to judge, the two are off by 12.5% and 20.6%, or 16.1% and 19.5% with a rough value for SiMe4.", "The rates, and the cross sections away from the peak, aren't checked.", "On 240 measured photoelectron bands up to 20 eV, of 50 small closed-shell molecules with no metal (matched in order), G₀W₀ is off by a mean of 0.24 eV (1.6%) and at most 1.0 eV, which passes the limit of 3% that was set beforehand. On 58 measured first bands of closed shells, many with heavy atoms, G₀W₀ is off by a mean of 0.15 eV (1.3%) and at most 0.5 eV, which passes the limit of 3% that was set beforehand. Radicals' aren't checked.", "On 16 measured polarisabilities (of hydrides, halides, three metallocenes and OsO4), ωB97M-V is off by a mean of 0.31 Å³ (3.6%), which passes the limit of 6% that was set beforehand, as do its trends. It had no case like this one, so this counts as unchecked."], "vertical_ionisation_energy_eV": {"ωB97M-V": 7.84, "PBE0-D3(BJ)": 7.7, "r²SCAN-D4": 7.63, "B2GP-PLYP-D3(BJ)": 7.84, "CCSD(T)": 7.93}, "Hartree–Fock_orbitals_[binding_eV,kinetic_eV,electrons]": [[8.8, 38.7, 2, "moved to the ionisation energy"], [11.9, 21.6, 4], [12.0, 37.2, 2], [13.2, 21.9, 2], [13.6, 34.3, 2], [14.4, 27.4, 2], [15.8, 33.4, 2], [16.4, 25.7, 2], [16.8, 26.8, 2], [22.2, 38.8, 2], [25.5, 36.6, 2], [28.2, 14.3, 2], [31.5, 45.9, 2], [305.8, 436.0, 4], [421.9, 601.9, 2]], "BEB_cross_section_Å²": {"8 eV": 0.0326, "10 eV": 0.46, "12 eV": 0.87, "15 eV": 2.49, "20 eV": 5.67, "30 eV": 9.96, "50 eV": 13.3, "70 eV": 13.9, "100 eV": 13.3, "200 eV": 10.3, "500 eV": 5.92, "1000 eV": 3.56}, "its_peak": {"eV": 69, "Å²": 13.9}, "BEB_rate_coefficient_for_Maxwellian_electrons_m³_per_s": {"kT = 2 eV": {"value": 5.9e-16, "with_the_methods'_highest_and_lowest_ionisation_energies": [5.7e-16, 6.6e-16]}, "kT = 3 eV": {"value": 3.8e-15, "with_the_methods'_highest_and_lowest_ionisation_energies": [3.7e-15, 4.1e-15]}, "kT = 5 eV": {"value": 2.1e-14, "with_the_methods'_highest_and_lowest_ionisation_energies": [2.1e-14, 2.2e-14]}, "kT = 10 eV": {"value": 1e-13, "with_the_methods'_highest_and_lowest_ionisation_energies": [1e-13, 1e-13]}}, "on_G₀W₀'s_levels": {"G₀W₀_levels_[binding_eV,kinetic_eV,electrons,make-up]": [[8.1, 39.3, 2, "76% N 2p"], [11.2, 38.3, 2, "49% N 2p"], [11.5, 21.7, 4, "99% Cl 3p"], [12.6, 21.8, 2, "82% Cl 3p"], [13.0, 34.7, 2, "51% C 2p, 32% H 1s"], [13.7, 28.1, 2, "59% C 2p, 38% H 1s"], [14.9, 34.6, 2, "49% C 2p, 28% N 2p"], [15.3, 26.0, 2, "54% C 2p, 26% H 1s"], [15.8, 27.0, 2, "49% C 2p, 24% H 1s"], [19.9, 40.1, 2, "31% H 1s, 25% C 2p"], [22.7, 37.7, 2, "48% C 2s, 33% H 1s"], [24.0, 14.4, 2, "95% Cl 3s"], [26.9, 46.5, 2, "42% N 2s, 29% C 2s"], [279.8, 435.5, 4, "99% C 1s", "DFT's"], [390.9, 601.4, 2, "100% N 1s", "DFT's"]], "BEB_cross_section_Å²": {"10 eV": 0.374, "12 eV": 0.932, "15 eV": 2.81, "20 eV": 6.34, "30 eV": 11.0, "50 eV": 14.5, "70 eV": 15.0, "100 eV": 14.3, "200 eV": 11.0, "500 eV": 6.32, "1000 eV": 3.79}, "its_peak": {"eV": 68, "Å²": 15.0}, "BEB_rate_coefficient_for_Maxwellian_electrons_m³_per_s": {"kT = 2 eV": 5.8e-16, "kT = 3 eV": 4e-15, "kT = 5 eV": 2.4e-14, "kT = 10 eV": 1.1e-13}, "agreement": "Its first level, at 8.08 eV, is 3% above ωB97M-V's vertical ionisation energy. Its peak is 8% above that on Hartree–Fock's levels, and its rate at kT = 3 eV is 6% above theirs."}, "in_ωB97M-V": {"dipole_moment_D": 1.86, "mean_polarisability_Å³": 10.8}, "atoms_in_ωB97X-D3(BJ)_Å": "Mg 0.000 0.000 0.000; Cl -1.739 1.049 -0.799; C 1.524 -1.624 1.944; N 1.500 -0.905 0.688; C 2.787 -0.977 0.029; H 2.274 -1.215 2.641; H 0.553 -1.576 2.451; H 1.764 -2.691 1.806; H 2.779 -0.435 -0.923; H 3.082 -2.016 -0.192; H 3.591 -0.540 0.643", "run_times": ["ωB97X-D3(BJ) relaxations of a neutral species, with its vibrations, and its single points in four functionals and with spin–orbit coupling, and its ions at that structure, its Hartree–Fock orbitals and its dipole in small fields, in PySCF (11 atoms): 463 s on 4 vCPUs (AMD EPYC).", "ωB97X-D3(BJ) single points of a neutral and its cation, with the neutral's Hartree–Fock orbitals and G0W0 levels, in PySCF (11 atoms): 60 s on 4 vCPUs (AMD EPYC)."]}